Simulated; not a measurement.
{"material": "Pm-3m ZrRu(110) on Pm-3m FeCo(110)", "family": "joints between two conductors", "design": {"substrate": "FeCo", "film": "ZrRu", "fit": 1}, "method": "One abrupt interface between two stoichiometric slabs in vacuum, at 0 K, with the film strained to the substrate. Indices are on the axes of each space group's standard setting. Each crystal was relaxed beforehand in r²SCAN+rVV10 in VASP. The learned potential PET-MAD ranked its faces and endings, and with D3 chose the arrangement, and but for magnetic metals and some other magnets set the film's thinning and inner displacements and each slab's far face, which DFT holds as they are. r²SCAN+rVV10 in our DFT code (PAW, 480 eV, dipole correction) relaxed up to 6 Å on each side of the interface, and the same atoms of each slab alone, for up to three pairs of endings. The values are those of the pair with the highest work of separation less the cost of its two cuts, which is the potential's less what the bare slabs gain in DFT.", "check_against_measurements": {"summary": "The works were compared with published values for 30 pairs. The 6 pairs of solid elements, whose values rest on estimated surface energies, were 0.27 J/m² off (root mean square), but the 24 of a metal on a carbide, nitride or boride, mostly measured as liquid drops and then raised by 28% (the median by which the solid metals' calculated surface energies exceed their liquids' measured surface tensions), were 1.3 J/m² too high on average, and their differences hardly beat predicting none (1.15 against 1.26 J/m²). The work functions of 41 faces, nearly all of elements, were 0.31 eV off, and 0.11 eV too low on average. Works between other compounds, and the distance, are unchecked. About a fifth of the library was added after this comparison: most of its magnets, ordered alloys and semimetals, every crystal of over 24 atoms, and those with Pr, Nd or a noble gas.", "properties": {"work of separation": {"bar": "missed, with an error in a change of 1.18 J/m², against a bar of 0.45 and 1.44 for predicting no change", "least_change_taken_as_resolved": "1.45 J/m²"}, "contact potential": {"bar": "missed, with an error in a change of 0.41 eV, against a bar of 0.30 and 0.82 for predicting no change", "least_change_taken_as_resolved": "0.45 eV"}}}, "warnings": ["Nothing tests how far the two crystals would react in time, or whether this interface could be grown. Other faces, endings or oxygen contents can give very different values."], "substrate": {"formula": "FeCo", "space_group": "Pm-3m", "lattice_lengths_A": [2.828, 2.828, 2.828], "face": "(110)", "cells_in_the_ending": 1, "outer_planes_before_relaxing": "FeCo, FeCo at 2.0 Å", "on_the_relaxed_bare_face": "each element's outermost atom lies at a depth of 0.0 Å for Fe and 0.1 Å for Co", "bare_work_function_eV": 5.02}, "film": {"formula": "ZrRu", "space_group": "Pm-3m", "lattice_lengths_A": [3.254, 3.254, 3.254], "face": "(110)", "cells_in_the_ending": 1, "outer_planes_before_relaxing": "ZrRu, ZrRu at 2.3 Å", "on_the_relaxed_bare_face": "each element's outermost atom lies at a depth of 0.0 Å for Zr and 0.2 Å for Ru", "note": "The lattice lengths are the unstrained crystal's, and the bare levels the strained film's.", "bare_work_function_eV": 4.28}, "fit": "3 cells of ZrRu(110) on 4 of FeCo(110), with [1-11] along [001], in 45.2 Å² and 78 atoms; the film is strained by +0.4% and +0.4% in the plane and −0.3% along its normal", "values": {"work_of_separation_J_per_m2": 4.31, "shortest_distance_across_A": 2.57, "contact_potential_eV": -0.74}, "standard_errors": {}, "definitions": {"work_of_separation_J_per_m2": "The energy to part the interface into two relaxed slabs, with the film still strained.", "shortest_distance_across_A": "The shortest distance between an atom of the substrate and one of the film.", "contact_potential_eV": "The film's work function less the substrate's, on the bare faces that join."}, "search": ["the learned potential PET-MAD, with D3's dispersion, relaxed 32 placings, and has a work of separation of 4.80 J/m² for this one", "FeCo ends, before relaxing and in one cell of its face, in FeCo, FeCo at 2.0 Å", "ZrRu ends, before relaxing and in one cell of its face, in ZrRu, ZrRu at 2.3 Å", "the potential has no spin, and was given Cr in place of Fe and Ni in place of Co", "in the search, ferromagnetic FeCo kept its bulk's structure throughout"], "other_endings": [], "bonding": "shortest distance across 2.57 Å (Ru–Fe, the film's atom first); contacts within 1.17 times their covalent radii and 0.7 Å of both atoms' shortest: Ru–Fe 13.3 per nm² at 2.57–3.03 Å, Zr–Fe 13.3 per nm² at 2.63–3.02 Å, Zr–Co 8.8 per nm² at 2.69–2.72 Å, Ru–Co 8.8 per nm² at 2.70–2.80 Å", "structure": {"cell_A": [[5.656, 0.0, 0.0], [0.0, 7.999, 0.0], [0.0, 0.0, 34.56]], "symbols": "Fe Co Fe Co Fe Co Fe Co Fe Co Fe Co Fe Co Fe Co Fe Co Fe Co Fe Co Fe Co Fe Co Fe Co Fe Co Fe Co Fe Co Fe Co Fe Co Fe Co Fe Co Fe Co Fe Co Fe Co Zr Ru Zr Ru Zr Ru Zr Ru Zr Ru Zr Ru Zr Ru Zr Ru Zr Ru Zr Ru Zr Ru Zr Ru Zr Ru Zr Ru Zr Ru", "substrate_atoms": 48, "positions_from_the_learned_potential_A": [[0.0, 2.0, 6.54], [1.41, 0.0, 6.54], [0.0, 0.0, 8.54], [1.41, 2.0, 8.54], [0.0, 2.0, 10.54], [1.41, 0.0, 10.54], [0.0, 0.0, 12.54], [1.41, 2.0, 12.54], [0.0, 2.0, 14.54], [1.41, 0.0, 14.54], [0.0, 0.0, 16.54], [1.41, 2.0, 16.54], [0.0, 6.0, 6.54], [1.41, 4.0, 6.54], [0.0, 4.0, 8.54], [1.41, 6.0, 8.54], [0.0, 6.0, 10.54], [1.41, 4.0, 10.54], [0.0, 4.0, 12.54], [1.41, 6.0, 12.54], [0.0, 6.0, 14.54], [1.41, 4.0, 14.54], [0.0, 4.0, 16.54], [1.41, 6.0, 16.54], [2.83, 2.0, 6.54], [4.24, 0.0, 6.54], [2.83, 0.0, 8.54], [4.24, 2.0, 8.54], [2.83, 2.0, 10.54], [4.24, 0.0, 10.54], [2.83, 0.0, 12.54], [4.24, 2.0, 12.54], [2.83, 2.0, 14.54], [4.24, 0.0, 14.54], [2.83, 0.0, 16.54], [4.24, 2.0, 16.54], [2.83, 6.0, 6.54], [4.24, 4.0, 6.54], [2.83, 4.0, 8.54], [4.24, 6.0, 8.54], [2.83, 6.0, 10.54], [4.24, 4.0, 10.54], [2.83, 4.0, 12.54], [4.24, 6.0, 12.54], [2.83, 6.0, 14.54], [4.24, 4.0, 14.54], [2.83, 4.0, 16.54], [4.24, 6.0, 16.54], [3.77, 3.34, 28.02], [0.94, 3.33, 27.77], [0.0, 2.0, 25.71], [4.71, 4.66, 25.69], [3.77, 3.33, 23.38], [0.94, 3.33, 23.38], [5.65, 1.99, 21.07], [4.72, 4.66, 21.09], [3.8, 3.3, 18.8], [0.95, 3.39, 18.77], [5.66, 6.0, 28.02], [2.83, 5.99, 27.77], [1.89, 4.67, 25.71], [0.94, 7.33, 25.69], [5.65, 5.99, 23.38], [2.82, 5.99, 23.38], [1.89, 4.66, 21.08], [0.93, 7.33, 21.09], [5.66, 6.0, 18.77], [2.83, 5.99, 18.79], [1.88, 0.67, 28.02], [4.71, 0.66, 27.77], [3.77, 7.33, 25.71], [2.82, 1.99, 25.69], [1.88, 0.66, 23.38], [4.71, 0.66, 23.38], [3.76, 7.33, 21.08], [2.82, 1.99, 21.12], [1.85, 0.69, 18.8], [4.7, 0.6, 18.77]], "relaxed_positions_A": [[0.0, 2.0, 6.54], [1.41, 0.0, 6.54], [0.0, 0.0, 8.54], [1.41, 2.0, 8.54], [0.0, 2.0, 10.54], [1.41, 0.0, 10.54], [0.0, 0.0, 12.53], [1.41, 2.0, 12.53], [0.0, 2.0, 14.54], [1.42, -0.0, 14.52], [0.02, 0.03, 16.56], [1.43, 1.99, 16.46], [0.0, 6.0, 6.54], [1.41, 4.0, 6.54], [0.0, 4.0, 8.54], [1.41, 6.0, 8.54], [0.0, 6.0, 10.54], [1.41, 4.0, 10.54], [-0.0, 4.0, 12.54], [1.41, 6.0, 12.53], [-0.0, 6.0, 14.55], [1.4, 4.01, 14.52], [-0.02, 3.97, 16.56], [1.43, 6.03, 16.51], [2.83, 2.0, 6.54], [4.24, 0.0, 6.54], [2.83, 0.0, 8.54], [4.24, 2.0, 8.54], [2.83, 2.0, 10.54], [4.24, 0.0, 10.54], [2.83, 0.0, 12.54], [4.24, 2.0, 12.53], [2.83, 2.0, 14.54], [4.26, -0.01, 14.52], [2.91, -0.03, 16.52], [4.22, 2.01, 16.47], [2.83, 6.0, 6.54], [4.24, 4.0, 6.54], [2.83, 4.0, 8.54], [4.24, 6.0, 8.54], [2.83, 6.0, 10.54], [4.24, 4.0, 10.54], [2.83, 4.0, 12.54], [4.24, 6.0, 12.53], [2.83, 6.0, 14.53], [4.24, 4.0, 14.52], [2.74, 4.04, 16.53], [4.22, 5.97, 16.51], [3.77, 3.33, 28.04], [0.95, 3.32, 27.79], [0.01, 1.99, 25.73], [4.71, 4.65, 25.71], [3.77, 3.32, 23.4], [0.94, 3.32, 23.4], [5.66, 1.99, 21.1], [4.73, 4.66, 21.13], [3.81, 3.31, 18.82], [0.99, 3.38, 18.85], [5.66, 6.0, 28.04], [2.83, 5.99, 27.79], [1.89, 4.66, 25.73], [0.94, 7.32, 25.71], [5.66, 5.99, 23.4], [2.83, 5.99, 23.4], [1.9, 4.66, 21.1], [0.93, 7.32, 21.13], [5.66, 5.99, 18.79], [2.83, 5.99, 18.82], [1.89, 0.66, 28.04], [4.72, 0.66, 27.79], [3.78, 7.33, 25.73], [2.83, 1.99, 25.71], [1.89, 0.66, 23.4], [4.71, 0.66, 23.4], [3.76, 7.32, 21.1], [2.83, 1.99, 21.14], [1.84, 0.67, 18.82], [4.66, 0.61, 18.85]], "largest_force_eV_per_A": 0.073}, "run_times": ["structure search with the learned potential PET-MAD and D3 (78 atoms): 61 s on 16 vCPUs (AMD EPYC).", "r²SCAN+rVV10 relaxation of a slab in our DFT code, 3 runs (30 to 78 atoms): 66 to 1,886 s each on 16 vCPUs (Intel Xeon).", "r²SCAN+rVV10 single point of a slab in our DFT code, 3 runs (30 to 78 atoms): 48 to 771 s each on 16 vCPUs (AMD EPYC, Intel Xeon)."]}